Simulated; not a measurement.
{"formula": "Rh2SiSb", "space_group": "Pmc2_1", "property": "electric field gradients and quadrupole couplings", "method": {"name": "r²SCAN", "program": "dft", "known_error": "In our tests on 74 crystals, 83 quadrupole couplings of various elements lay typically 10% from the measured ones, and within 25% four times in five, though small ones can be far off."}, "notes": ["The gradients are for atoms at rest. Vzz is the tensor's principal value of largest size. A coupling is the size of eQVzz/h, for the isotope's tabulated quadrupole moment Q (Stone, IAEA, INDC(NDS)-0833, 2021). A site's number counts its element's sites in the structure's order.", "Spin–orbit coupling is left out, which can move the gradients at and beside Sb. In our tests it moved some heavy elements' by next to nothing, and Bi's in Bi₂Se₃ by over half."], "caution": "Some of these results are doubtful; see the notes after them.", "values": {"sites": {"Rh1": {"Vzz_1e21_V_per_m2": 3.75, "asymmetry": 0.92}, "Rh2": {"Vzz_1e21_V_per_m2": 2.66, "asymmetry": 0.91}, "Si": {"Vzz_1e21_V_per_m2": 5.99, "asymmetry": 0.54}, "Sb": {"Vzz_1e21_V_per_m2": -10.3, "asymmetry": 0.85, "Vzz_axis": "at 45° to its shortest bond (to Rh)", "isotope": "121Sb", "quadrupole_coupling_size_MHz": 135, "highest_NQR_line_MHz": 36.5}}}, "structure": {"cell": {"a": 3.632, "b": 6.45, "c": 5.641}, "sites": [["Rh", "2a", 0, 0.0859, 0], ["Rh", "2b", 0.5, 0.4691, 0.0283], ["Si", "2a", 0, 0.3574, 0.7327], ["Sb", "2b", 0.5, 0.1627, 0.3362]], "relaxed_in": "r²SCAN", "starting_structure": "a calculated one from the Open Quantum Materials Database"}, "ground_state": {"method": "r²SCAN", "program": "dft", "energy_above_hull_meV_per_atom": 96, "magnetic_order": "none"}, "notes_on_the_results": {"notes": ["By Löwdin's projections, Sb's p orbital along the axis of Vzz holds 1.12 electrons, and the two across it 1.04 each on average. These counts move charge from anions to cations, so they compare only between sites with like neighbours, and to about 0.03 electron. In our tests an imbalance of under 0.2 electron followed the gradient poorly.", "At Rh1, Rh2 and Si, a coarser mesh of k-points may change the gradient by up to a quarter, or by 0.04 × 10²¹ V/m² where it is small.", "Where the asymmetry is near 1, Vzz's sign and axis say little."]}, "run_times": {"this_property": ["r²SCAN single point with electric field gradients, 2 runs (8 atoms): 13 s (1,344 k-points) and 45 s (2,880 k-points) on 16 vCPUs.", "r²SCAN single point (8 atoms, 672 k-points): 88 s on 4 vCPUs (Intel Xeon).", "Together these used 21 vCPU-minutes."]}}